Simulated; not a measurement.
{"fragment": "SiHCl2", "formula": "SiHCl2", "covered_by": "Br*, 8 in the cell, or 6.5 a nm²", "face": "tetragonal MoSi₂(112)", "about": "Part of a network of reactions for the thermal atomic layer deposition of MoSi2 on itself. The slab was cut from the crystal at rev-vdW-DF2's lattice (a = 3.215, c = 7.867 Å), and is 8.3 Å thick, with its lowest 57% of atoms held and Si outermost. In rev-vdW-DF2 it had the lowest surface energy of 19 endings of 9 low-index faces that aren't polar, each in its smallest cell, at chemical potentials midway between those of the film's equilibria with its two neighbouring solids. In rev-vdW-DF2's tests of this slab with Cl, CO and an adatom, a finer k-mesh than the energies' moved an energy of adsorption by up to 0.02 eV (1.8%), a wider cell (where the site was the same) by 0.03 eV (2.3%), and more held layers by 0.09 eV (7.4%), where the percentages are of those energies' mean size. Its outer atoms shift off their symmetric places, in patterns that lie within 0.02 eV a cell of one another. The film is taken to be this form of the crystal, though it may grow in another, or be amorphous.", "method": "Plane-wave PAW DFT in our DFT code. rev-vdW-DF2 made the structures and vibrations, from starts that learned potentials proposed, and r²SCAN+rVV10, optB88-vdW and RPBE are single points on those structures. optB88-vdW is close kin to rev-vdW-DF2, so their agreement shows little. RPBE has no dispersion, so it binds large fragments too weakly, to the slab and to each other. A star marks what is adsorbed. Energies are electronic, with no zero-point energy unless they say so. PET-MAD ran with D3 dispersion. The slab is Mo24Si60, with its lowest 48 atoms held, in a cell of 1.24 nm² by 25 Å, with a dipole correction. Its k-mesh is 2×2 shifted for structures and 3×3 for energies, which are extrapolated from a Gaussian smearing of 0.2 eV. Each energy had a search for lower electronic states. rev-vdW-DF2's also tested for a magnet, and the other methods have spin only where it found one. In a bond or a structure the slab's atoms are marked (s) and the layer's (l), and z is from the slab's highest atom under the layer alone. Atoms count as bonded within 1.22 times the sum of their covalent radii plus 0.1 Å, and hollows of different stacking aren't told apart. Wavenumbers are with the slab held still, so by the reduced mass the stretch of a bond to one of its atoms is too low, by up to about half where that atom is much the lighter. The layer is held still too, so the stretch of a heavy atom's bond to one of its light atoms can be several times too low. The layer's copies are spectators, and whatever the equation names is added to them. Every structure has that same count, which stay whole on the slab but are arranged anew, and its energy is taken against the layer alone, as its own search arranged it, which needn't be the lowest way. What is added can squeeze the spectators into the rest of a small cell, which can cost more than on a wide face at this coverage. Only a metal atom that is added, bare or in a complex, may bond to spectators, and not if one of its ligands is their like. Any other bond to one counts as another species, and so as another step. Whether such a layer would form, or last at a process's temperature, isn't tested here.", "the_layer_alone_in_rev-vdW-DF2": {"copies_by_their_bonds": {"Br to 1 Si": 6, "Br to 1 Mo and 1 Si": 2}, "it_rebuilds_the_face": "It moves atoms of the slab by up to about 0.9 Å."}, "known_errors": ["Against 9 binding energies of H, O and small molecules on Ru, Rh and Ir, derived from measurements, the mean absolute error was 0.33 eV (29% of the mean size) in rev-vdW-DF2, 0.49 (43%) in r²SCAN+rVV10, 0.33 (29%) in optB88-vdW and 0.29 (25%) in RPBE. In rev-vdW-DF2, all of them were too strong. RPBE's error is mostly that of NH₃ and two alkanes, which it binds too weakly or not at all. In rev-vdW-DF2, 7 differences between them of over 0.2 eV (0.61 on average) were 25% off, and 100% had the right sign. So rev-vdW-DF2 missed our pass mark (0.2 eV and 25%, with differences under 50% off and 85% right in sign). Trends between faces are barely tested. No measured case had a halogen, a precursor or a large ligand, or was on Mo or a compound.", "That check is of clean faces. Among spectators only two values were checked, water's binding among O on Ru and CO's barrier to burning among O on Rh (with 0.44 of a layer, against the measured 0.5), and the mean absolute error was 0.18 eV (20% of the mean size) in rev-vdW-DF2, 0.33 (37%) in r²SCAN+rVV10, 0.18 (21%) in optB88-vdW and 0.27 (30%) in RPBE. These are too few for a pass.", "A lower arrangement may exist. A fragment that is no step's reactant has seldom had such a start.", "Of 161 random states and tops on covered faces, a search twice as long from another seed found one lower by over 0.1 eV for 29 (18%), by 1.12 eV at most, and only a higher one for 25. It found one for 1 of the 2 that had none.", "In 14 random cases with no spin in the narrower cells, VASP's r²SCAN+rVV10 gave the saddles' heights over their two ends within 0.008 eV of this program's on average (1.0% of their mean size), and 0.04 eV at worst."], "search": "The learned potential PET-MAD relaxed 124 starts, and then 64 changes to the lowest. Some were set aside, as it bonded to a spectator (22 starts); a spectator rose out of contact with the slab (12 starts); it broke up (6 starts); one of the slab's atoms left its site (3 starts). Another learned potential relaxed the lowest again. DFT relaxed 5 of the proposed structures.", "reaction": "2 HCl(g) + SiH4(g) → SiHCl2* + 2.5 H2(g)", "its_energy_eV": {"covered": {"rev-vdW-DF2": -1.73, "r²SCAN+rVV10": -1.88, "optB88-vdW": -1.66, "RPBE": -0.02, "range": "1.86 eV, 141% of their mean size (0.22 eV without RPBE)", "signs": "too near zero to tell"}, "clean": {"rev-vdW-DF2": -2.61, "r²SCAN+rVV10": -2.74, "optB88-vdW": -2.72, "RPBE": -1.91}}, "rise_from_the_clean_face_eV": {"rev-vdW-DF2": 0.88, "r²SCAN+rVV10": 0.86, "optB88-vdW": 1.06, "RPBE": 1.89, "range": "1.03 eV, 88% of their mean size (0.20 eV without RPBE)", "signs": "agree"}, "in_rev-vdW-DF2": {"bonded": "Si to 1 Mo and 1 Si; H to 1 Si", "bonded_on_the_clean_face": "Si to 1 Si", "bonds_to_the_slab_Å": {"Si2–Mo(s)": [2.51], "Si2–Si(s)": [2.55], "H3–Si(s)": [1.65]}, "own_bonds_Å": {"Cl1–Si2": 2.08, "Si2–H3": 1.73, "Si2–Cl4": 2.07}, "bader_charge_e": -0.47, "bader_charges_e": {"Cl1": -0.72, "Si2": 1.66, "H3": -0.69, "Cl4": -0.72}, "work_function_eV": {"the_layer_alone": 5.46, "with_it": 5.21}, "wavenumbers_cm-1": "68 95 111 120 134 217 230 497 519 667 1140 1450", "to_the_nearest_spectators_Å": ["H3–Br(l) 2.75", "H3–Br(l) 2.98", "Si2–Br(l) 3.37"], "structure_Å": "Cl1 0.00 0.00 2.64; Si2 0.75 -1.28 1.19; H3 -0.79 -2.05 1.22; Cl4 1.78 -2.73 2.25; Mo(s) 1.13 -0.86 -1.25; Si(s) -1.16 -1.89 -0.39; Br(l) -0.93 -4.80 1.09; Br(l) -3.52 -2.29 2.38; Br(l) 3.31 0.67 2.18"}, "doubts": ["Some of these results are doubtful; see the notes after them."], "notes_on_the_results": {"doubts": ["SiHCl2*, with the layer, moves an atom of the slab by about 1.26 Å, so it doesn't simply lie on the face as that was cut.", "In rev-vdW-DF2 1 of 5 starts of SiHCl2* on the clean face didn't stay as they were. The lowest of those became SiHCl* + Cl*, 0.03 eV below the given state, which may be short-lived."]}, "run_times": ["a search for a fragment's layers with the learned potential PET-MAD (102 atoms): 2,178 s on 16 vCPUs (AMD EPYC).", "anneals by molecular dynamics, and relaxations with a learned potential, and not DFT (92 atoms): 84 s on one shared H100.", "relaxations with a learned potential, and not DFT, 2 runs (92 to 96 atoms): 1 to 2 s each on one shared H100.", "rev-vdW-DF2 relaxation of a slab in our DFT code, 10 runs (92 to 96 atoms): 58 to 252 s each on 16 vCPUs (AMD EPYC, Intel Xeon).", "rev-vdW-DF2 single point on a slab in our DFT code, with a search for lower electronic states, 4 runs (92 to 96 atoms): 25 to 240 s each on 16 vCPUs (AMD EPYC).", "a search for a fragment's poses with the learned potential PET-MAD (88 atoms): 485 s on 16 vCPUs (AMD EPYC).", "a search for a fragment's poses among spectators with the learned potential PET-MAD (96 atoms): 501 s on 16 vCPUs (Intel Xeon).", "r²SCAN+rVV10 single point on a slab in our DFT code, with a search for lower electronic states, 2 runs (92 to 96 atoms): 118 to 128 s each on 16 vCPUs (AMD EPYC).", "optB88-vdW single point on a slab in our DFT code, with a search for lower electronic states, 2 runs (92 to 96 atoms): 40 to 49 s each on 16 vCPUs (AMD EPYC).", "RPBE single point on a slab in our DFT code, with a search for lower electronic states, 2 runs (92 to 96 atoms): 31 to 37 s each on 16 vCPUs (AMD EPYC).", "rev-vdW-DF2 force constants of an adsorbate by finite differences in our DFT code (96 atoms): 411 s on 16 vCPUs (AMD EPYC)."]}